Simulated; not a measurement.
{"formula": "Ca2MgO3", "space_group": "P-3m1", "property": "point defect", "of": {"defect": "Co on Mg's site"}, "method": {"name": "HSE06 supercell at one k-point, with the atoms held where r²SCAN left them after a search in PBEsol, and corrected for its size", "program": "VASP 6.6.1, with our DFT code for the band gap and the permittivities, and pydefect 0.10.1 for the correction", "known_error": "Twelve levels of V to Ni in five semiconductors, none an oxide or halide, lay 0.2 eV too near the valence band on average and up to 0.75."}, "notes": ["Charges from +3 to −1 were calculated, in a supercell of 54 atoms whose images lie 9.8 Å apart. There, at one mean-value k-point, away from Γ, VASP relaxed 25 defect structures with PBEsol, and then, with r²SCAN, the best at each charge that the defect held. A relaxation stops, often at its first step in the second functional, once it is predicted to gain under 4 meV more in the first or 8 meV in the second, and that gain is counted. One that runs out of steps may have up to 50 meV left. The size correction (after Kumagai and Oba) uses a static permittivity of 13.2 to 13.9 by axis.", "VASP then ran HSE06 on five of the defect's structures and on the perfect cell, with the atoms held. Those are the states that were stable in r²SCAN or might become so, with any other spin that lay lowest in PBEsol but that neither of the two could hold, and the hybrid hasn't tested any other charge. The valence-band top is the perfect cell's highest level, moved by r²SCAN's step from its k-point to the true top, and the gap of 5.7 eV is HSE06's by our DFT code.", "Only the nearest neighbours are listed, so longer bonds may be left out.", "The remaining notes are on the crystal's structure and ground state.", "The gap in r²SCAN is typically 20 to 30% too narrow, by our tests."], "caution": "Some of these results are doubtful; see the notes after them.", "structure": {"cell": {"a": 3.257, "c": 7.999}, "sites": [["Ca", "2d", "1/3", "2/3", 0.323], ["Mg", "1a", 0, 0, 0], ["O", "1b", 0, 0, 0.5], ["O", "2d", "1/3", "2/3", 0.8536]], "relaxed_in": "r²SCAN", "starting_structure": "a calculated one from the Open Quantum Materials Database"}, "values": {"host_band_gap_eV": 5.73, "stable_charges": [2, 1, 0, -1], "transition_levels": [{"charges": "+2/+1", "above_valence_band_eV": 0.04, "below_conduction_band_eV": 5.69}, {"charges": "+1/0", "above_valence_band_eV": 1.21, "below_conduction_band_eV": 4.52}, {"charges": "0/-1", "above_valence_band_eV": 4.25, "below_conduction_band_eV": 1.48}]}, "ground_state": {"method": "r²SCAN", "program": "our DFT code", "energy_above_hull_meV_per_atom": 80, "magnetic_order": "none"}, "notes_on_the_results": {"notes": ["As the Fermi level rises through the gap, the defect's charge goes from +2 to +1, then 0, then −1. (+2/+1) lies 0.04 eV above the valence-band top and 5.69 eV below the conduction-band bottom. (+1/0) lies 1.21 eV above the valence-band top and 4.52 eV below the conduction-band bottom. (0/−1) lies 4.25 eV above the valence-band top and 1.48 eV below the conduction-band bottom.", "Counting from the valence-band top, the study from r²SCAN's energies, in the same gap, has (+2/+1) at 0.77 eV; (+1/0) at 1.63 eV; (0/−1) at 3.90 eV.", "At a charge of +1, with four unpaired electrons and 80% of the atoms' spin on one Co, it has 6 O at 2.00 to 2.20 Å, where Mg had 6 O at 2.22 Å. At a charge of 0, with three unpaired electrons and 92% of the atoms' spin on one Co, it has 6 O at 2.23 Å, where Mg had 6 O at 2.22 Å. At a charge of +2, with one unpaired electron and 75% of the atoms' spin on one Co, it has 6 O at 1.99 to 2.06 Å, where Mg had 6 O at 2.22 Å. At a charge of −1, with two unpaired electrons and 93% of the atoms' spin on one Co, it has 6 O at 2.30 to 2.34 Å, where Mg had 6 O at 2.22 Å.", "Where Co has a partly filled d or f shell, its levels are less sure, since its structures and spins come from semilocal functionals, and a hybrid too can misplace such a shell. That near the valence-band top, and at so high a charge, (+2/+1) may not lie in the gap at all, given the error of the correction for the cell's size.", "In r²SCAN another spin lay about as low at a charge of +1. The hybrid may not have been run with that spin, so such a charge may be more stable than it seems here.", "HSE06 often makes so wide a gap too narrow, by a few tenths of an eV or, in the widest, by over 2 eV, so levels may lie further from one edge or both than is given, and one just inside the true gap may be missed."]}, "run_times": {"this_property": ["Our DFT code, r²SCAN single point (6 atoms, 144 k-points): 2 s on 4 vCPUs (Intel Xeon 6975P-C).", "Our DFT code, HSE06 single point with band energies (6 atoms, 72 k-points, bands at 1 k-point): 7 s on 16 vCPUs (AMD EPYC).", "Our DFT code, r²SCAN single point with band energies (6 atoms, 243 k-points, bands at 4 k-points): 4 s on 4 vCPUs (Intel Xeon 6975P-C).", "Our DFT code, r²SCAN DFPT Γ-point phonons, permittivity and Born charges with their ground state (6 atoms, 144 k-points, further k-points of its own for the field's response): 19 s on 4 vCPUs (AMD EPYC).", "pydefect, finite-size charge corrections, 33 runs: 2 to 3 s each on 4 vCPUs, summing to 69 s.", "Its runs, timed or not, include those on the perfect crystal, and the semilocal search for the defect's structures."]}}